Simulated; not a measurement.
{"formula": "Ti5Sb3N", "space_group": "P6_3/mcm", "property": "relaxed structure and formation energy", "method": {"name": "r²SCAN", "program": "dft", "known_error": "On compounds other than oxides and halides in our tests, it missed measured formation enthalpies by 0.06 eV per atom and volumes by 1.6% on average. Its competing phases and elements may have used any of our builds. Put on one zero, their energies agreed within 0.13 meV per atom in nine of ten, but about one magnetic run in fifty ended in another state."}, "notes": ["A learned potential took the relaxation's first steps, and DFT finished it. No distortion of lower symmetry was looked for, except any that an order of spins or orbitals brings, so the crystal may be unstable against one.", "The values with spin–orbit coupling rest on a further run, with no atom moved and the spins started along c. All the others leave it out.", "The hull is built from a list of measured and predicted phases of these elements, in the same method. Most of those were relaxed by a learned potential and then loosely by DFT, which in a few left the potential's cell as it was.", "In our tests the cohesive energies of 22 transition metals missed by 0.4 eV per atom on average, and a compound carries its elements' errors in proportion.", "The states at the Fermi level are averaged over about 0.1 eV.", "A label such as Ti1 counts that element's sites, in the structure's order.", "The formation energy is relative to ω-Ti (lower in r²SCAN than its usual form), rhombohedral Sb and N₂ molecules.", "Our list of phases has no other structure of this formula, so none was compared."], "caution": "Some of these results are doubtful; see the notes after them.", "values": {"formation_energy_eV_per_atom": -0.833, "energy_above_hull_meV_per_atom": 49, "cohesive_energy_eV_per_atom": 4.82, "band_gap_eV": 0.0, "states_at_fermi_level_per_eV_per_atom": 0.69, "unenhanced_sommerfeld_coefficient_mJ_per_K2_per_mol_of_atoms": 1.63, "density_g_per_cm3": 6.82, "volume_Å3_per_atom": 16.73, "magnetic_order": "ferromagnetic", "kind_of_order_is_decided_in_this_method": false, "net_moment_μB_per_formula_unit": 0.58, "formation_energy_with_spin_orbit_eV_per_atom": -0.831, "band_gap_with_spin_orbit_eV": 0.0, "states_at_fermi_level_with_spin_orbit_per_eV_per_atom": 0.69, "dimensions_of_bonding": 3, "is_polar": false, "nearest_neighbours_Å": {"Ti–N": 2.15, "Ti–Sb": 2.77, "Ti–Ti": 2.77}, "neighbours": {"Ti1": "2 Ti at 2.77 Å and 6 Sb at 2.78 Å", "Ti2": "2 N at 2.15 Å (80° apart), 5 Sb (2 at 2.77, 1 at 3.08 and 2 at 3.18 Å) and 6 Ti (2 at 2.85 and 4 at 3.22 Å)", "Sb": "9 Ti at 2.77 to 3.18 Å and 2 Sb at 3.16 Å", "N": "6 Ti at 2.15 Å [NTi₆ octahedron, angles 83 to 97°]"}, "lowest_mixture_of_other_formulas": [{"formula": "Ti10Sb7", "space_group": "P-31m", "share_of_atoms": 0.504, "formation_energy_eV_per_atom": -0.566, "structure_is_by_analogy": true}, {"formula": "TiSb", "space_group": "P6_3/mmc", "share_of_atoms": 0.252, "formation_energy_eV_per_atom": -0.567, "structure_is_from": "the Materials Project"}, {"formula": "Ti6N5", "space_group": "C2/m", "share_of_atoms": 0.244, "formation_energy_eV_per_atom": -1.854, "structure_is_from": "Alexandria"}], "energy_above_that_mixture_meV_per_atom": 49}, "structure": {"cell": {"a": 7.922, "c": 5.54}, "sites": [["Ti", "4d", "1/3", "2/3", 0], ["Ti", "6g", 0.2076, 0, 0.25], ["Sb", "6g", 0.5962, 0, 0.25], ["N", "2b", 0, 0, 0]], "relaxed_in": "r²SCAN", "before_relaxation": {"source": "a calculated one from the Alexandria database", "space_group": "P6_3/mcm", "cell": {"a": 7.966, "c": 5.551}, "sites": [["Ti", "4d", "1/3", "2/3", 0], ["Ti", "6g", 0.2074, 0, 0.25], ["Sb", "6g", 0.5962, 0, 0.25], ["N", "2b", 0, 0, 0]]}}, "notes_on_the_results": {"notes": ["The relaxed crystal is itself among the listed phases, one from Alexandria.", "The magnetic order is undecided, since the lowest states are too close to rank with confidence. DFT often gives a metal weak moments that the real one lacks, so this one's may not be real."]}, "run_times": {"relaxation_and_ground_state": ["The learned potential PET-MAD, first guess at the structure, which DFT may not use (18 atoms): 14 s on 4 vCPUs (Intel Xeon).", "r²SCAN single point, 7 runs (18 atoms): from 8 s (175 k-points, light settings) to 2.5 min (175 k-points, spin-polarised, light settings) on 4 vCPUs, summing to 6.9 min.", "r²SCAN single point, 3 runs: from 3 s (18 atoms, 441 k-points) to 6 s (36 atoms, 126 k-points, spin-polarised, light settings) on one H100 GPU, summing to 12 s.", "r²SCAN single point, 3 runs (spin-polarised, light settings): from 7 s (18 atoms, 252 k-points) to 33 s (36 atoms, 100 k-points) on 16 vCPUs (AMD EPYC), summing to 50 s.", "r²SCAN relaxation, 2 runs (18 atoms, 175 k-points, spin-polarised, 6 steps): 5 s each on one H100 GPU.", "r²SCAN single point with band energies (18 atoms, 441 k-points, bands at 96 k-points, spin-polarised): 24 s on 16 vCPUs (AMD EPYC).", "r²SCAN single point with density of states (18 atoms, 96 k-points, 768-point k-mesh for the density of states, spin-polarised): 81 s on 4 vCPUs (Intel Xeon 6975P-C).", "r²SCAN+SOC single point with density of states (18 atoms, 96 k-points, 768-point k-mesh for the density of states): 20 s on one H100 GPU.", "Together these used 54 vCPU-minutes and 42 s of an H100."]}}